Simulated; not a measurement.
{"formula": "CsKMgCl4", "space_group": "P2_1/m", "property": "effective masses", "method": {"name": "r²SCAN+rVV10 without spin–orbit coupling or phonons, as the bare bands' conductivity masses, averaged over each edge's carriers at 300 K", "program": "The DFT code and BoltzTraP2 26.3.1", "known_error": "In our tests against HSE06 with spin–orbit coupling, r²SCAN's mean masses were 8% off for the electrons of 12 semiconductors and 13% off for the holes of nine, which were mostly too light."}, "notes": ["A carrier's mass is the harmonic mean over directions.", "The distance to the next band is the least at one k-point, among the states within 0.1 eV of the edge.", "Values are capped at 50 mₑ. A heavier mass is only rough, and the interpolation's noise can make it far too light.", "Coordinates of k are in the reciprocal axes of the conventional cell.", "The remaining notes are on the crystal's structure and ground state.", "The gap of a halide in r²SCAN+rVV10 is typically 25 to 35% too narrow, by our tests."], "caution": "The crystal's structure or ground state is in some doubt; see the notes after the results.", "structure": {"cell": {"a": 6.472, "b": 7.179, "c": 9.982, "beta": 113.12}, "sites": [["Cs", "2e", 0.142, 0.25, 0.4035], ["K", "2e", 0.3142, 0.25, 0.9777], ["Mg", "2e", 0.6751, 0.25, 0.786], ["Cl", "2e", 0.9108, 0.25, 0.6641], ["Cl", "2e", 0.8689, 0.25, 0.0382], ["Cl", "4f", 0.5545, 0.4906, 0.2656]], "relaxed_in": "r²SCAN+rVV10", "starting_structure": "a calculated one from the Alexandria database"}, "values": {"electron_mass_mₑ": 0.43, "electron_masses_by_direction_mₑ": {"at 17° from [10−1]": 0.42, "across that direction": 0.43}, "electron_density_of_states_mass_mₑ": 0.42, "effective_density_of_conduction_states_at_300_K_per_cm3": 6.8e+18, "conduction_bottom_at": "Γ", "distance_to_the_next_conduction_band_eV": 1.46, "hole_mass_mₑ": 2.3, "hole_masses_by_direction_mₑ": {"along b": 0.83, "at 4° from a": 13, "at 4° from the normal to the ab plane": "over 50"}, "hole_density_of_states_mass_mₑ": 6.0, "effective_density_of_valence_states_at_300_K_per_cm3": 3.7e+20, "valence_top_at": "zone-boundary point k = (0.5, 0, −0.5)", "distance_to_the_next_valence_band_eV": 0.0}, "ground_state": {"method": "r²SCAN+rVV10", "program": "dft", "energy_above_hull_meV_per_atom": 55, "magnetic_order": "none"}, "notes_on_the_results": {"notes": ["Holes, whose edge lies at the zone-boundary point k = (0.5, 0, −0.5): 0.83 mₑ along b, 12.6 at 4° from a and 68 at 4° from the normal to the ab plane, with a harmonic mean of 2.31. Their density-of-states mass, with all bands and valleys, is 5.98 mₑ. At the edge's own wavevector, the next band lies 0.04 eV lower. Among the states within 0.1 eV of the edge, that vertical distance falls to zero.", "The remaining notes are on the crystal's structure and ground state.", "The crystal's relaxation moved far from the starting structure."]}, "run_times": {"this_property": ["r²SCAN+rVV10 single point with band energies, 5 runs (14 atoms, 24 k-points): from 11 s (bands at 48 k-points) to 23 s (bands at 320 k-points) on 16 vCPUs (Intel Xeon), summing to 85 s.", "BoltzTraP2, band interpolation and Boltzmann transport (14 atoms, 7 bands, 531 irreducible k-points): 4 s on 4 vCPUs (AMD EPYC).", "Together these used 23 vCPU-minutes."]}}